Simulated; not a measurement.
{"formula": "BaBiBS4", "space_group": "C2/m", "property": "Seebeck coefficient against doping and temperature", "of": {"carriers": "electrons"}, "method": {"name": "Boltzmann equation at a constant relaxation time, on HSE06's bands with spin–orbit coupling, as our own script fitted them to its levels and r²SCAN's", "program": "The DFT code and BoltzTraP2 26.3.1"}, "notes": ["BoltzTraP2 interpolated the bands from 398 k-points that symmetry leaves distinct, and misses further points near the edges by about 1 meV.", "Each mass is that of one parabolic band with as many electrons and the same conductivity or Seebeck coefficient.", "While one sign of carrier conducts, the coefficient depends on how the relaxation time changes with energy, and not on its length. The second set of values has scattering in proportion to the density of states, which in doped crystals missed measurements by more, nearly always falling short, and sometimes had the wrong sign.", "The highest power factor is sought among the dopings of 10¹⁷ to 10²¹ per cm³ that give the coefficient the carriers' own sign, and leave the Fermi level within 0.5 eV of the gap.", "Doping only moves the Fermi level in the static crystal's bands, which is crude at 10²¹ per cm³. Phonon drag and polarons are left out, and whether the crystal can be so doped or so heated isn't calculated.", "The remaining notes are on the crystal's structure and ground state.", "Without spin–orbit coupling, the gap in r²SCAN of a compound of Pb, Bi or Po can be far wider than the real one, as it is in PbTe and Bi₂Te₃.", "With spin–orbit coupling a gap in r²SCAN is usually too narrow, so it needn't be nearer the real one than the gap without."], "caution": "Some of these results are doubtful; see the notes after them.", "structure": {"cell": {"a": 15.173, "b": 6.269, "c": 7.676, "beta": 101.29}, "sites": [["Ba", "4i", 0.1805, 0, 0.1905], ["Bi", "4i", 0.4515, 0, 0.2419], ["B", "4i", 0.1041, 0, 0.656], ["S", "4i", 0.0348, 0, 0.82], ["S", "4i", 0.3397, 0, 0.9546], ["S", "8j", 0.1395, 0.2477, 0.5708]], "relaxed_in": "r²SCAN", "starting_structure": "a measured one from the Crystallography Open Database"}, "values": {"net_doping_per_cm3": [1e+18, 1e+19, 1e+20, 1e+21], "seebeck_coefficient_microvolt_per_K": {"300 K": [-639, -441, -242, -71], "600 K": [-702, -503, -305, -116], "900 K": [-734, -536, -337, -139]}, "seebeck_coefficient_with_scattering_by_density_of_states_microvolt_per_K": {"300 K": [-636, -438, -245, -36], "600 K": [-687, -489, -290, -91], "900 K": [-714, -516, -317, -117]}, "seebeck_coefficient_by_axis_microvolt_per_K": {"best conducting": {"300 K": [-642, -443, -245, -70], "600 K": [-702, -504, -305, -113], "900 K": [-732, -534, -335, -136]}, "second": {"300 K": [-573, -374, -175, -111], "600 K": [-703, -506, -317, -210], "900 K": [-794, -596, -402, -222]}, "third": {"300 K": [-605, -406, -208, -63], "600 K": [-684, -486, -290, -125], "900 K": [-745, -547, -350, -175]}}, "conductivity_over_relaxation_time_1e18_per_ohm_m_s": {"300 K": [0.036, 0.36, 3.5, 33], "600 K": [0.034, 0.34, 3.4, 32], "900 K": [0.031, 0.31, 3.1, 29]}, "conductivity_over_relaxation_time_by_axis_1e18_per_ohm_m_s": {"best conducting": {"300 K": [0.1, 1.0, 10, 97], "600 K": [0.098, 0.98, 9.7, 93], "900 K": [0.091, 0.91, 9.0, 84]}, "second": {"300 K": [0.0037, 0.036, 0.31, 1.2], "600 K": [0.0024, 0.024, 0.23, 2.3], "900 K": [0.0027, 0.027, 0.27, 3.1]}, "third": {"300 K": [0.0011, 0.011, 0.1, 0.6], "600 K": [0.0008, 0.008, 0.078, 0.64], "900 K": [0.00073, 0.0073, 0.072, 0.68]}}, "fermi_level_above_the_conduction_band_bottom_eV": {"300 K": [-0.14, -0.08, -0.01, 0.11], "600 K": [-0.31, -0.19, -0.07, 0.1], "900 K": [-0.51, -0.33, -0.15, 0.08]}, "conductivity_mass_in_electron_masses": {"300 K": [0.79, 0.79, 0.8, 0.86], "600 K": [0.84, 0.84, 0.84, 0.88], "900 K": [0.9, 0.9, 0.9, 0.96]}, "seebeck_mass_in_electron_masses": {"300 K": [3.1, 3.1, 3.0, 2.4], "600 K": [2.5, 2.5, 2.5, 2.2], "900 K": [2.1, 2.1, 2.1, 1.8]}, "highest_power_factor_over_relaxation_time_1e10_W_per_m_K2_s": {"300 K": 24, "600 K": 47, "900 K": 61}, "doping_at_that_power_factor_per_cm3": {"300 K": 2e+20, "600 K": 5e+20, "900 K": 6e+20}, "seebeck_coefficient_at_that_power_factor_microvolt_per_K": {"300 K": -173, "600 K": -167, "900 K": -182}, "gap_of_these_bands_eV": 2.46}, "ground_state": {"method": "r²SCAN", "program": "dft", "energy_above_hull_meV_per_atom": 0, "magnetic_order": "none"}, "notes_on_the_results": {"notes": ["The bands are r²SCAN's, corrected by a fit to HSE06's own levels at 36 k-points. Near the edges the fit misses a point that is left out of it by about 5 meV, on average.", "The bands have a gap of 2.46 eV, against a gap of 2.02 eV in r²SCAN with spin–orbit coupling.", "Within 0.3 eV of their bottom, the conduction bands have minima at a point near k = (0, 0.5, 0.5) (2 valleys), at the zone-boundary point k = (0.5, 0.5, −0.5) (2 valleys, 0.12 eV higher), at the zone-boundary point k = (0, 0, 0.5) (one valley, 0.15 eV higher) and at the zone-boundary point k = (1, 0, 0) (one valley, 0.20 eV higher). Here k is in the reciprocal axes of the conventional cell. Valleys with a barrier of under 15 meV between them count as one.", "The values without an axis are for grains of all orientations side by side. In so low a symmetry the axes are the conductivity's principal ones, which are found anew at each doping and temperature. It can conduct under 5% as well along the second and along the third as it does at best, so the coefficient there is of little use."], "on_the_method": {"known_error": "In our only tests with gaps over 1 eV in r²SCAN, on three oxides and TiCoSb, whose gaps reach 2.2 eV, it fell short of all 14 measured coefficients, typically by a third."}}, "run_times": {"this_property": ["r²SCAN+SOC single point with band energies, 7 runs (14 atoms, 30 k-points): from 17 s (bands at 6 k-points) to 56 s (bands at 115 k-points) on 16 vCPUs (AMD EPYC), summing to 4.5 min.", "Gaussian-process model of a hybrid's correction to the bands, 3 runs: 2 s each on 4 vCPUs (AMD EPYC), summing to 6 s.", "HSE06+SOC single point with band energies, 2 runs (14 atoms, 15 k-points, light settings): 2.7 min (bands at 12 k-points) and 3.0 min (bands at 18 k-points) on 16 vCPUs (AMD EPYC).", "BoltzTraP2, band interpolation and Boltzmann transport (14 atoms, 12 bands, 398 irreducible k-points): 5 s on 4 vCPUs (AMD EPYC).", "BoltzTraP2, band interpolation and search for valleys (14 atoms, 12 bands, 398 irreducible k-points): 3 s on 4 vCPUs (AMD EPYC).", "Together these used 2.8 vCPU-hours."]}}